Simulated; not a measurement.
{"formula": "Sc2Rh5SnSi2", "space_group": "P4/mbm", "property": "electric field gradients and quadrupole couplings", "method": {"name": "r²SCAN", "program": "dft", "known_error": "In our tests on 74 crystals, 83 quadrupole couplings of various elements lay typically 10% from the measured ones, and within 25% four times in five, though small ones can be far off."}, "notes": ["The gradients are for atoms at rest. Vzz is the tensor's principal value of largest size. A coupling is the size of eQVzz/h, for the isotope's tabulated quadrupole moment Q (Stone, IAEA, INDC(NDS)-0833, 2021). A site's number counts its element's sites in the structure's order.", "Spin–orbit coupling is left out, which can move the gradients at and beside Sn. In our tests it moved some heavy elements' by next to nothing, and Bi's in Bi₂Se₃ by over half."], "caution": "Some of these results are doubtful; see the notes after them.", "structure": {"cell": {"a": 9.442, "c": 3.495}, "sites": [["Sc", "4g", 0.1743, 0.6743, 0], ["Rh", "2c", 0, 0.5, 0.5], ["Rh", "8j", 0.0718, 0.2139, 0.5], ["Sn", "2a", 0, 0, 0], ["Si", "4g", 0.3768, 0.8768, 0]], "relaxed_in": "r²SCAN", "starting_structure": "a calculated one from the Alexandria database"}, "values": {"sites": {"Sc": {"Vzz_1e21_V_per_m2": 2.38, "asymmetry": 0.22, "Vzz_axis": "at right angles to c", "isotope": "45Sc", "quadrupole_coupling_size_MHz": 12.7, "highest_NQR_line_MHz": 2.7}, "Rh1": {"Vzz_1e21_V_per_m2": 3.3, "asymmetry": 0.35}, "Rh2": {"Vzz_1e21_V_per_m2": -4.02, "asymmetry": 0.93}, "Sn": {"Vzz_1e21_V_per_m2": 2.14, "asymmetry": 0.0}, "Si": {"Vzz_1e21_V_per_m2": -2.29, "asymmetry": 0.23}}}, "ground_state": {"method": "r²SCAN", "program": "dft", "energy_above_hull_meV_per_atom": 21, "magnetic_order": "none"}, "notes_on_the_results": {"notes": ["At Rh1, Rh2, Sn and Si, a coarser mesh of k-points may change the gradient by up to a quarter, or by 0.04 × 10²¹ V/m² where it is small.", "Where the asymmetry is near 1, Vzz's sign and axis say little."]}, "run_times": {"this_property": ["r²SCAN single point with electric field gradients, 2 runs (20 atoms): 23 s (600 k-points) and 24 s (288 k-points) on 16 vCPUs (Intel Xeon)."]}}